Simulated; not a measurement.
{"formula": "CuAlSiSe4", "space_group": "I-4", "property": "relaxed structure and formation energy", "method": {"name": "r²SCAN", "program": "dft", "known_error": "On compounds other than oxides and halides in our tests, it missed measured formation enthalpies by 0.06 eV per atom and volumes by 1.6% on average. Its competing phases and elements may have used any of our builds. Put on one zero, their energies agreed within 0.13 meV per atom in nine of ten, but about one magnetic run in fifty ended in another state."}, "notes": ["A learned potential took the relaxation's first steps, and DFT finished it. No distortion of lower symmetry was looked for, except any that an order of spins or orbitals brings, so the crystal may be unstable against one.", "The hull is built from a list of measured and predicted phases of these elements, in the same method. Most of those were relaxed by a learned potential and then loosely by DFT, which in a few left the potential's cell as it was.", "In our tests the cohesive energies of 22 transition metals missed by 0.4 eV per atom on average, and a compound carries its elements' errors in proportion.", "The formation energy is relative to fcc Cu, fcc Al, diamond Si and trigonal Se.", "Our list of phases has no other structure of this formula, so none was compared.", "r²SCAN puts Cu's and Ag's filled d levels too high, so such a compound's gap is typically 0.6 to 1.1 eV too narrow, and can close."], "structure": {"cell": {"a": 5.627, "c": 10.281}, "sites": [["Cu", "2a", 0, 0, 0], ["Al", "2b", 0, 0, 0.5], ["Si", "2c", 0, 0.5, 0.25], ["Se", "8g", 0.2443, 0.2537, 0.367]], "relaxed_in": "r²SCAN", "before_relaxation": {"source": "a calculated one, made by putting other elements into a structure from the Materials Project or the Crystallography Open Database and relaxing it with the learned potential PET-OMat", "space_group": "I-4", "cell": {"a": 5.688, "c": 10.351}, "sites": [["Cu", "2a", 0, 0, 0], ["Al", "2b", 0, 0, 0.5], ["Si", "2c", 0, 0.5, 0.25], ["Se", "8g", 0.2448, 0.2531, 0.3667]]}}, "values": {"formation_energy_eV_per_atom": -0.647, "energy_above_hull_meV_per_atom": 9, "cohesive_energy_eV_per_atom": 3.83, "band_gap_eV": 2.37, "gap_is_direct": false, "least_direct_gap_eV": 2.44, "density_g_per_cm3": 4.43, "volume_Å3_per_atom": 23.25, "magnetic_order": "none", "dimensions_of_bonding": 3, "is_polar": false, "nearest_neighbours_Å": {"Si–Se": 2.29, "Al–Se": 2.41, "Cu–Se": 2.42}, "neighbours": {"Cu": "4 Se at 2.42 Å [CuSe₄ tetrahedron]", "Al": "4 Se at 2.41 Å [AlSe₄ tetrahedron]", "Si": "4 Se at 2.29 Å [SiSe₄ tetrahedron, angles 106 to 117°]", "Se": "1 Si at 2.29 Å, 1 Al at 2.41 Å and 1 Cu at 2.42 Å"}, "shortest_distances_of_other_pairs_Å": {"Cu–Si": 3.81, "Al–Si": 3.81, "Cu–Al": 3.98}, "lowest_mixture_of_other_formulas": [{"formula": "CuAlSe2", "space_group": "I-42d", "share_of_atoms": 0.571, "formation_energy_eV_per_atom": -0.753, "structure_is_from": "the Materials Project"}, {"formula": "SiSe2", "space_group": "P2_1/c", "share_of_atoms": 0.429, "formation_energy_eV_per_atom": -0.526, "structure_is_by_analogy": true}], "energy_above_that_mixture_meV_per_atom": 9}, "measured": ["Measured on CuAlSiSe4 (tetragonal): density 4.23 g/cm³."], "notes_on_the_results": {"notes": ["Through its 4 Se, Cu shares corners with 4 Al and 4 Si. Through its 4 Se, Al shares corners with 4 Cu and 4 Si. Through its 4 Se, Si shares corners with 4 Cu and 4 Al.", "The SiSe₂ in the mixture lies 9 meV per atom below a measured form, which is in space group Ibam (COD 2107125).", "No moments survive from a start with parallel spins.", "The band gap is indirect, from the zone-boundary point k = (0.5, 0.5, 0) to a point near k = (0.02, 0.1, 1). The least direct gap lies at a point near k = (0, 0, 0.06). Here k is in the reciprocal axes of the conventional cell."]}, "run_times": {"relaxation_and_ground_state": ["The learned potential PET-MAD, first guess at the structure, which DFT may not use (7 atoms): 10 s on 4 vCPUs (AMD EPYC).", "r²SCAN single point, 2 runs (7 atoms): 9 s (245 k-points) and 20 s (4×4×4 k-mesh, spin-polarised) on 4 vCPUs (Intel Xeon).", "r²SCAN relaxation (7 atoms, 4×4×4 k-mesh, 5 steps): 5 s on 4 vCPUs (AMD EPYC 9R05).", "r²SCAN single point with band energies, 4 runs (7 atoms, 4×4×4 k-mesh): from 7 s (bands at 11 k-points) to 20 s (bands at 19 k-points) on 4 vCPUs, summing to 48 s.", "Together these used 6.1 vCPU-minutes."]}}